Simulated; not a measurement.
{"formula": "Cu8TeS4", "space_group": "Cm", "property": "plasma frequency and Fermi velocity", "method": {"name": "r²SCAN", "program": "The DFT code and BoltzTraP2 26.3.1", "known_error": "In our tests on 28 metals, its plasma frequencies missed the measured ones by 13% in the median and were mostly too high, most of all in the magnets Fe and FeSn, at 1.7 and 2.6 times the measured."}, "notes": ["BoltzTraP2 interpolated the bands from 686 irreducible k-points. The sums over the Fermi surface are at 300 K, without spin–orbit coupling. The plasma frequency is Drude's, unscreened. All electrons are taken to have one mean free path λ, which isn't calculated. Correlations that make electrons heavier are left out."], "caution": "The crystal's structure or ground state is in some doubt; see the notes after the results.", "values": {"plasma_frequency_eV": 2.19, "rms_fermi_velocity_1e5_m_per_s": 2.85, "resistivity_times_mean_free_path_1e-16_ohm_m2": 31.4, "lowest_plasma_frequency_eV": 0.67, "highest_plasma_frequency_eV": 3.5, "resistivity_times_mean_free_path_along_best_axis_1e-16_ohm_m2": 12.6, "resistivity_times_mean_free_path_along_worst_axis_1e-16_ohm_m2": 242}, "structure": {"cell": {"a": 15.411, "b": 3.754, "c": 11.093, "beta": 133.35}, "sites": [["Cu", "2a", 0, 0, 0], ["Cu", "2a", -0.0029, 0, 0.6017], ["Cu", "2a", 0.1556, 0, 0.4131], ["Cu", "2a", 0.3844, 0, 0.6342], ["Cu", "2a", 0.3961, 0, 0.0301], ["Cu", "2a", 0.6186, 0, 0.8369], ["Cu", "2a", 0.6149, 0, 0.6094], ["Cu", "2a", 0.7782, 0, 0.4091], ["Te", "2a", 0.3719, 0, 0.3684], ["S", "2a", 0.1961, 0, 0.8194], ["S", "2a", 0.52, 0, 0.9134], ["S", "2a", 0.7367, 0, 0.5663], ["S", "2a", 0.9719, 0, 0.1711]], "relaxed_in": "r²SCAN", "starting_structure": "a calculated one from the Alexandria database"}, "ground_state": {"method": "r²SCAN", "program": "dft", "energy_above_hull_meV_per_atom": 75, "magnetic_order": "none"}, "notes_on_the_results": {"notes": ["The plasma frequency is 3.50 eV along b, 1.29 at 2° from a and 0.67 at 2° from the normal to the ab plane, with a root mean square of 2.19. On their own k-mesh, these sums have 0.40 states per eV and atom at the Fermi level.", "The resistivity times λ is 12.6 × 10⁻¹⁶ Ω m² along b, 80.6 at 5° from a and 242 at 5° from the normal to the ab plane, with a harmonic mean of 31.4.", "The remaining notes are on the crystal's structure and ground state.", "Started from a learned potential's guess instead, DFT relaxes the crystal into another form, with space group Cm and 16.87 Å³ per atom, which is 9 meV per atom lower.", "Another structure of this formula, one from Alexandria in space group Cm too but with its atoms arranged differently, lies 8 meV per atom below the crystal."]}, "run_times": {"this_property": ["r²SCAN single point with band energies, 5 runs (13 atoms, 192 k-points): from 16 s (bands at 95 k-points) to 80 s (bands at 320 k-points) on 16 vCPUs, summing to 4.2 min.", "BoltzTraP2, band interpolation and Boltzmann transport, 3 runs (13 atoms, 7 bands): from 4 s (95 irreducible k-points) to 6 s (686 irreducible k-points) on 4 vCPUs (Intel Xeon), summing to 14 s.", "Together these used 68 vCPU-minutes."]}}